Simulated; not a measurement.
{"formula": "Ni4IrPt5", "space_group": "P4/mmm", "property": "relaxed structure and formation energy", "method": {"name": "r²SCAN", "program": "dft", "known_error": "On magnetic metals in our tests, it missed measured formation enthalpies by 0.08 eV per atom and volumes by 2% on average. Its competing phases and elements may have used any of our builds. Put on one zero, their energies agreed within 0.13 meV per atom in nine of ten, but about one magnetic run in fifty ended in another state."}, "notes": ["A learned potential took the relaxation's first steps, and DFT finished it. No distortion of lower symmetry was looked for, except any that an order of spins or orbitals brings, so the crystal may be unstable against one.", "The values with spin–orbit coupling rest on a further run, with no atom moved and the spins started along c. All the others leave it out.", "The hull is built from a list of measured and predicted phases of these elements, in the same method. Most of those were relaxed by a learned potential and then loosely by DFT, which in a few left the potential's cell as it was.", "In our tests the cohesive energies of 22 transition metals missed by 0.4 eV per atom on average, and a compound carries its elements' errors in proportion.", "The states at the Fermi level are averaged over about 0.1 eV.", "A label such as Ni1 counts that element's sites, in the structure's order.", "The formation energy is relative to ferromagnetic fcc Ni, fcc Ir and fcc Pt.", "Our list of phases has no other structure of this formula, so none was compared.", "r²SCAN can give a metal moments that are too large, or that the real one lacks, and can choose the wrong order."], "caution": "Some of these results are doubtful; see the notes after them.", "structure": {"cell": {"a": 2.717, "c": 18.206}, "sites": [["Ni", "2g", 0, 0, 0.2066], ["Ni", "2g", 0, 0, 0.4022], ["Ir", "1a", 0, 0, 0], ["Pt", "1d", 0.5, 0.5, 0.5], ["Pt", "2h", 0.5, 0.5, 0.1086], ["Pt", "2h", 0.5, 0.5, 0.3042]], "relaxed_in": "r²SCAN", "before_relaxation": {"source": "a calculated one from the Alexandria database", "space_group": "P4/mmm", "cell": {"a": 2.733, "c": 18.453}, "sites": [["Ni", "2g", 0, 0, 0.2059], ["Ni", "2g", 0, 0, 0.402], ["Ir", "1a", 0, 0, 0], ["Pt", "1d", 0.5, 0.5, 0.5], ["Pt", "2h", 0.5, 0.5, 0.1073], ["Pt", "2h", 0.5, 0.5, 0.304]]}}, "values": {"formation_energy_eV_per_atom": -0.072, "energy_above_hull_meV_per_atom": 45, "cohesive_energy_eV_per_atom": 5.49, "band_gap_eV": 0.0, "states_at_fermi_level_per_eV_per_atom": 1.1, "unenhanced_sommerfeld_coefficient_mJ_per_K2_per_mol_of_atoms": 2.58, "density_g_per_cm3": 17.32, "volume_Å3_per_atom": 13.44, "magnetic_order": "ferromagnetic", "kind_of_order_is_decided_in_this_method": false, "net_moment_μB_per_formula_unit": 5.01, "formation_energy_with_spin_orbit_eV_per_atom": -0.067, "band_gap_with_spin_orbit_eV": 0.0, "states_at_fermi_level_with_spin_orbit_per_eV_per_atom": 1.16, "dimensions_of_bonding": 3, "is_polar": false, "nearest_neighbours_Å": {"Ni–Pt": 2.62, "Ir–Ir": 2.72}, "neighbours": {"Ni1": "8 Pt at 2.62 Å and 4 Ni at 2.72 Å [cuboctahedron]", "Ni2": "8 Pt at 2.62 Å and 4 Ni at 2.72 Å [cuboctahedron]", "Ir": "4 Ir at 2.72 Å and 8 Pt at 2.76 Å [cuboctahedron]", "Pt1": "8 Ni at 2.62 Å and 4 Pt at 2.72 Å [cuboctahedron]", "Pt2": "4 Ni at 2.62 Å, 4 Pt at 2.72 Å and 4 Ir at 2.76 Å [cuboctahedron]", "Pt3": "8 Ni at 2.62 Å and 4 Pt at 2.72 Å [cuboctahedron]"}, "shortest_distances_of_other_pairs_Å": {"Ni–Ir": 3.76}, "lowest_mixture_of_other_formulas": [{"formula": "NiPt", "space_group": "P4/mmm", "share_of_atoms": 0.6, "formation_energy_eV_per_atom": -0.132, "structure_is_from": "the Materials Project"}, {"formula": "NiPt2", "space_group": "I4/mmm", "share_of_atoms": 0.3, "formation_energy_eV_per_atom": -0.125, "structure_is_from": "Alexandria"}, {"formula": "Ir", "share_of_atoms": 0.1}], "energy_above_that_mixture_meV_per_atom": 45}, "notes_on_the_results": {"notes": ["Another state ties with parallel spins, which are shown by convention.", "The magnetic order is undecided, since the lowest states are too close to rank with confidence."]}, "run_times": {"relaxation_and_ground_state": ["The learned potential PET-OMat, first guess at the structure, which DFT may not use (10 atoms): 10 s on 4 vCPUs (AMD EPYC).", "r²SCAN single point, 22 runs: from 7 s (10 atoms, 242 k-points, light settings) to 72 s (20 atoms, 128 k-points, spin-polarised, light settings) on 4 vCPUs (AMD EPYC), summing to 11 min.", "r²SCAN single point, 27 runs (spin-polarised): from 14 s to 65 s (both of those: 20 atoms, 162 k-points, light settings) on 16 vCPUs, summing to 14 min.", "r²SCAN relaxation (10 atoms, 288 k-points, spin-polarised, 4 steps): 18 s on 16 vCPUs (AMD EPYC).", "r²SCAN single point with band energies (10 atoms, 676 k-points, bands at 198 k-points, spin-polarised): 29 s on 16 vCPUs (AMD EPYC).", "r²SCAN single point with density of states (10 atoms, 162 k-points, 1,296-point k-mesh for the density of states, spin-polarised): 23 s on 16 vCPUs (AMD EPYC).", "r²SCAN+SOC single point with density of states (10 atoms, 162 k-points, 1,296-point k-mesh for the density of states): 40 s on 16 vCPUs (AMD EPYC).", "Together these used 4.9 vCPU-hours."]}}